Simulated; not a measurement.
{"formula": "ScNiBi", "space_group": "F-43m", "property": "point defect", "of": {"defect": "Te on Bi's site"}, "method": {"name": "r²SCAN supercell at one k-point, searched from several starting structures in PBEsol, corrected for its size, and set against HSE06's band edges", "program": "VASP 6.6.1, with our DFT code for the band edges and the permittivity, and pydefect 0.10.1 for the correction", "known_error": "Twenty donors' levels were 0.15 eV from measured ones on average, but the seven deeper than 0.1 eV were 0.4 off and the worst 1.4; formation energies were 0.5 eV off for Schottky and Frenkel pairs, nearly all in halides, and a like calculation of neutral oxygen vacancies was 0.8 eV off."}, "notes": ["Charges from +1 to −1 were calculated, in a supercell of 48 atoms whose images lie 10.8 Å apart. There, at one mean-value k-point, away from Γ, VASP relaxed ten defect structures with PBEsol, and then, with r²SCAN, the best at each charge that the defect held. A relaxation stops, often at its first step in the second functional, once it is predicted to gain under 4 meV more in the first or 8 meV in the second, and that gain is counted. One that runs out of steps may have up to 50 meV left. The size correction (after Kumagai and Oba) uses a static permittivity of 24.", "Only the nearest neighbours are listed, so longer bonds may be left out.", "The remaining notes are on the crystal's structure and ground state.", "Without spin–orbit coupling, the gap in r²SCAN of a compound of Pb, Bi or Po can be far wider than the real one, as it is in PbTe and Bi₂Te₃."], "caution": "Some of these results are doubtful; see the notes after them.", "structure": {"cell": {"a": 6.21}, "sites": [["Sc", "4a", 0, 0, 0], ["Ni", "4c", 0.25, 0.25, 0.25], ["Bi", "4b", 0.5, 0.5, 0.5]], "relaxed_in": "r²SCAN", "starting_structure": "a calculated one from the Materials Project"}, "values": {"host_band_gap_eV": 0.26, "stable_charges": [1, 0], "transition_levels": [{"charges": "+1/0", "above_valence_band_eV": 0.24, "below_conduction_band_eV": 0.02, "kind": "shallow donor"}], "formation_energy_with_fermi_level_at_valence_band_top_eV": {"+1": 0.21, "0": 0.45}, "formation_energy_with_fermi_level_in_mid_gap_eV": 0.34, "growth_for_these_energies": {"favours_the_defect": "most", "chemical_potentials_from_elements_at_0_K_eV": {"Te": -1.33, "Bi": -0.49}, "in_equilibrium_with": ["solid ScNi₄ (structure by analogy)", "solid Sc₃Te₄ (structure by analogy)"]}}, "ground_state": {"method": "r²SCAN", "program": "our DFT code", "energy_above_hull_meV_per_atom": 0, "magnetic_order": "none"}, "notes_on_the_results": {"notes": ["Aligned by the mean electrostatic potential, HSE06's valence-band top lies 0.02 eV below r²SCAN's, and its conduction-band bottom 0.01 eV below r²SCAN's, whose gap is 0.25 eV with the supercell's settings. These values leave out spin–orbit coupling, which narrows the ground state's gap by 0.05 eV. Unless it is said below, a deep level stays put while those edges move, so its depth changes by that edge's shift.", "The level (+1/0) is shallow: no deeper state of its electron was found by a search that began in PBEsol, and a hydrogen-like model with a calculated band mass of 0.77 free-electron masses binds it by roughly 0.019 eV.", "At a charge of +1, it has 4 Ni at 2.61 Å and 6 Sc at 3.12 Å, where Bi had 4 Ni at 2.69 Å and 6 Sc at 3.10 Å.", "This method can miss carriers that trap themselves on low-spin Co in its oxides, so it may miss one on Ni here, and a shallow level may in truth be deep. At a charge of −1 the extra electrons spread widely from each of the search's usual starting structures that settled in PBEsol, whose conduction band lies too low. So four distorted starting structures were relaxed again at a k-point where that band lies 0.48 eV higher. None gave a settled structure with those electrons localised in the gap. A DX centre isn't ruled out."]}, "run_times": {"this_property": ["Our DFT code, r²SCAN single point (3 atoms, 6×6×6 k-mesh): 5 s on 4 vCPUs (AMD EPYC).", "Our DFT code, HSE06 single point with band energies (3 atoms, 6×6×6 k-mesh, bands at 1 k-point): 13 s on 16 vCPUs (AMD EPYC).", "Our DFT code, r²SCAN single point with band energies (3 atoms, 7×7×7 k-mesh, bands at 4 k-points): 6 s on 4 vCPUs (AMD EPYC).", "Our DFT code, r²SCAN DFPT Γ-point phonons, permittivity and Born charges with their ground state (3 atoms, 7×7×7 k-mesh, further k-points of its own for the field's response): 20 s on 4 vCPUs (AMD EPYC).", "pydefect, finite-size charge corrections, 9 runs: 1 to 2 s each on 4 vCPUs (AMD EPYC), summing to 17 s.", "Its runs, timed or not, include those on the perfect crystal, and any on an element, but not those behind its hull of competing phases."]}}